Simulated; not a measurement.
{"formula": "C10H16BrCuN4Se2", "space_group": "C2/c", "property": "refractive index and optical absorption", "method": {"name": "r²SCAN+rVV10 by independent particles, moved to HSE06's gap, without excitons, local fields, phonons or spin–orbit coupling", "program": "dft", "known_error": "In our tests on three crystals of molecules or rare-gas atoms the refractive index was 6 to 9% too high, partly because their relaxed cells are denser than the measured ones."}, "notes": ["Local fields, which are strong in a molecule or a molecular ion, would lower the index most along its bonds, and can halve the birefringence.", "The onsets rest on HSE06's gap, which is too narrow in such crystals, and leave out excitons, which lower a real edge and so take back much of that error, or reverse it. In our two tests, that gap lay 0.3 and 0.4 eV above the measured edge of absorption.", "Coordinates of k are in the reciprocal axes of the conventional cell.", "The remaining notes are on the crystal's structure and ground state.", "r²SCAN binds monovalent Cu in halides too weakly against divalent Cu and the metal, by 0.3 to 0.5 eV for each Cu atom in our tests against measurement. So it makes the real CuCl, CuBr and CuI unstable, and halides with less Cu too stable.", "r²SCAN+rVV10 puts Cu's and Ag's filled d levels too high, so such a compound's gap is typically 0.6 to 1.1 eV too narrow, and can close."], "values": {"refractive_index_at_long_wavelengths": 1.82, "electronic_permittivity": 3.3, "refractive_index_at_589_nm": 1.87, "refractive_index_at_589_nm_by_polarisation": {"at 27° from c": 1.72, "at 36° from a": 1.86, "along b": 2.01}, "birefringence_at_long_wavelengths": 0.255, "birefringence_at_589_nm": 0.296, "abbe_number": 22, "onset_of_direct_absorption_at_1_per_μm_eV": 4.21, "onset_above_band_gap_eV": 0.0, "onset_of_direct_absorption_at_10_per_μm_eV": 4.22, "direct_absorption_at_589_nm_per_μm": 0, "efficiency_of_an_ideal_solar_cell_0.5_μm_thick_by_direct_absorption_percent": 0.0}, "structure": {"cell": {"a": 9.991, "b": 10.302, "c": 14.516, "beta": 99.72}, "sites": [["N", "8f", 0.0068, 0.0947, 0.1379], ["N", "8f", 0.2069, 0.0686, 0.4168], ["H", "8f", -0.0032, 0.3008, 0.3379], ["H", "8f", 0.0868, 0.4554, 0.5822], ["H", "8f", 0.1367, 0.46, 0.4693], ["H", "8f", 0.165, -0.0081, 0.219], ["H", "8f", 0.1951, 0.0388, 0.1067], ["H", "8f", 0.1733, 0.4063, 0.0471], ["H", "8f", 0.2001, 0.1576, 0.1953], ["H", "8f", 0.2715, 0.2658, 0.4054], ["Cu", "4e", 0, 0.7607, 0.25], ["C", "8f", 0.0533, 0.2148, 0.3626], ["C", "8f", 0.0874, 0.0044, 0.395], ["C", "8f", 0.1505, 0.069, 0.1667], ["C", "8f", 0.1638, 0.5116, 0.0426], ["C", "8f", 0.1874, 0.1986, 0.3961], ["Se", "8f", 0.0598, 0.1744, 0.9038], ["Br", "4e", 0, 0.5277, 0.25]], "relaxed_in": "r²SCAN+rVV10", "starting_structure": "a measured one from the Crystallography Open Database"}, "ground_state": {"method": "r²SCAN+rVV10", "program": "dft", "energy_above_hull_meV_per_atom": 188, "magnetic_order": "none"}, "notes_on_the_results": {"notes": ["Every transition is moved up by 1.08 eV, which makes the least direct gap 4.21 eV, as in HSE06. That is also its band gap.", "The transition across r²SCAN+rVV10's least direct gap, at the zone-boundary point k = (0.5, 0.5, 0), is allowed: its Kane energy 2|p|²/m is 1.01 eV, as a mean over polarisations. That is summed over the 2 transitions within about 0.03 eV of the lowest.", "Some polarisation reaches 1 per μm at 4.21 eV, and at 4.37 eV all of them do, a spread of 0.17 eV. The first polarisation lies along b and the last at 29° from a, 90° apart.", "Up to 11 eV, the mean ε₂, smoothed by 0.1 eV, has peaks of 2.8 at 4.4 eV, 3.1 at 5.9 eV, 3.5 at 7.5 eV and 2.8 at 8.8 eV.", "The remaining notes are on the crystal's structure and ground state.", "Its volume ends 5% smaller than in the measured structure from which it began. The calculation leaves out thermal and zero-point expansion."]}, "run_times": {"this_property": ["HSE06 single point with band energies (68 atoms, 9 k-points, bands at 5 k-points): 37 s on 16 vCPUs (Intel Xeon).", "r²SCAN+rVV10 single point with independent-particle optics (68 atoms, 24 k-points, 12-point k-mesh for the optics, 306 bands, k·p interpolation between the k-points): 61 s on 16 vCPUs (Intel Xeon).", "r²SCAN+rVV10 single point with independent-particle optics (68 atoms, 24 k-points, 1 k-point for the optics, 98 empty bands): 42 s on 16 vCPUs (Intel Xeon).", "Together these used 37 vCPU-minutes."]}}